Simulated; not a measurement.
{"material": "amorphous SiO₂/largely crystalline HfO₂ with an oxide layer of 75% Ti and 25% Ce", "family": "dipole layers between amorphous silica and largely crystalline hafnia", "design": {"dopant": "Ti", "codopant": "Ce", "share": 25}, "added_cations_1e14_per_cm2": {"Ce": 1.81, "Ti": 5.44}, "method": "Learned potentials made this structure. NEP89 quenched the two films, and PET-MAD relaxed them, and then, with every mass set to 25 u, melted the middle of the stack at 5000 K, held it at 3200 K for 4.5 ps, cooled it to 1400 K in 9 ps and then to 100 K, and relaxed it. r²SCAN at 500 eV (PAW, Γ point, dipole correction) then relaxed it for up to 12 steps, towards 0.12 eV/Å. Atoms tagged 0 stayed where the potentials put them, and those tagged 2 moved as one body. The undoped stacks' and crystalline oxides' values were calculated beforehand in the DFT code, with the same PAW files. A threshold shift is the vacuum step of a blank, which is the same stack with a layer of HfO₂, less this stack's.", "check_against_measurements": "This method missed its check: for six elements, differences between mean shifts were 0.32 V off, where 0.25 was allowed and predicting no change gives 0.44. That supports a large change's direction, and not its size. The other quantities are unchecked. No measured shift was compared for Ce. Measured with Ti alone, in other stacks: about +0.25 V for 1 nm of its oxide (Maeng et al., Applied Physics Letters 96, 082905, 2010).", "limits": "There is no silicon channel, gate metal or fixed charge, and the layer was put at the interface by hand. The potentials have no explicit long-range electrostatics. PET-MAD's energies favour large dipoles more than r²SCAN's do, so it probably exaggerates differences between layers. The slab's free faces can set its gap. The melt's height is fixed by an assumed volume for each oxide, which the added thickness mostly repeats.", "note": "This is one small glass. Its step scatters from glass to glass by 0.6 to 1.2 V, depending on the layer, so only the mean of many is a prediction. A state's shares are as the DFT code divides it among the atoms, and another division would give other shares.", "zero_of_the_shifts": "The blank only adds HfO₂ to HfO₂, which should shift nothing, yet its vacuum step lies 0.26 ± 0.05 V from that of the stack with no layer, for an unknown cause. So the zero of these shifts is unsure by about that much, and those from the blank were mostly more negative than the measured ones.", "threshold_shift_of_all_cells_V": {"mean": -0.278, "standard_error": 0.061, "cells": 122, "mean_from_the_stack_with_no_layer": -0.015}, "r2SCAN": {"vacuum_step_hafnia_less_silica_eV": -0.765, "slab_gap_eV": 0.931, "highest_filled_state_shares": {"O": 0.95, "Si": 0.0, "Hf": 0.05, "Ti": 0.0, "Ce": 0.0}, "lowest_empty_state_shares": {"O": 0.04, "Si": 0.0, "Hf": 0.0, "Ti": 0.0, "Ce": 0.96}, "threshold_shift_V": -0.823, "largest_force_left_eV_per_angstrom": 0.759, "dopants": {"Ce": {"effective_coordination_number": 3.79, "oxygen_bond_angstrom": 2.192, "share_of_its_oxygens_on_Si": 0.44, "share_of_its_oxygens_on_Hf": 0.56}, "Ti": {"effective_coordination_number": 5.28, "oxygen_bond_angstrom": 1.925, "share_of_its_oxygens_on_Si": 0.27, "share_of_its_oxygens_on_Hf": 0.73}}, "Si_O_Si_bridges": 42, "oxygens_on_one_Si": 12, "O_O_bonds": 0}, "structure_from_the_learned_potentials": {"cell_angstrom": [10.5, 10.5, 29.0], "elements": "O Si O O Si O O O O O O O Si Si O O Si Si O O Si O O O O O O Si Si O Si Si O Si Si Si O Si O O O Si Si O O O O O Si Si O O Si Si O O O O O O Si O O O O Si O O O O Si O O O O Hf O O Hf O O O O O O O Hf O O O O O O Hf O O O O Hf O O O Hf Hf O O Hf Hf O O O O O O O O Hf O Hf O Hf Hf O Hf O Hf O Hf O Hf Hf O Hf O O Hf O Hf Hf O O Hf O Hf O O Ti O O O Ce O O O O O O Ti Ti Ti O Ti O Ti O O Ce O", "tags": "111010100010011100000100100111111011000101011111000100100001010010110010122222112211112221212122112212111122211111121222122221212111212122211211111111111111111111111111", "positions_angstrom": [[1.845, 5.053, 10.138], [1.674, 1.054, 11.773], [9.251, 2.405, 11.802], [10.174, 3.996, 5.322], [6.322, 0.298, 13.546], [6.128, 1.006, 5.8], [5.521, 1.302, 10.228], [4.032, 7.667, 8.423], [0.287, 7.834, 7.638], [8.171, 8.088, 7.988], [3.198, 1.009, 11.349], [9.475, 1.37, 5.713], [5.433, 10.312, 6.694], [3.317, 4.671, 9.604], [2.257, 7.975, 10.385], [9.85, 8.53, 9.965], [9.619, 8.668, 8.388], [2.504, 10.096, 6.956], [2.319, 4.42, 5.7], [2.261, 8.677, 6.154], [0.765, 8.012, 6.094], [7.043, 7.003, 10.114], [1.303, 0.606, 6.583], [10.314, 9.224, 5.483], [8.097, 6.801, 12.68], [5.412, 8.695, 6.377], [7.575, 3.194, 5.624], [0.211, 4.692, 13.914], [4.6, 0.305, 11.093], [4.172, 3.562, 10.488], [6.859, 6.532, 11.654], [8.324, 1.14, 11.498], [10.048, 3.966, 9.873], [4.936, 7.294, 7.119], [4.767, 4.74, 11.473], [10.385, 3.419, 11.319], [6.409, 2.52, 7.926], [6.594, 1.3, 8.988], [6.242, 6.45, 7.566], [1.259, 2.587, 11.429], [8.523, 5.543, 8.546], [10.297, 9.314, 11.321], [10.264, 0.127, 6.367], [7.952, 1.216, 9.887], [10.354, 4.752, 12.286], [1.404, 0.658, 13.343], [6.362, 4.956, 11.608], [5.764, 7.36, 12.584], [9.132, 2.937, 6.03], [0.816, 5.0, 5.954], [6.099, 10.469, 8.177], [0.864, 10.468, 10.899], [6.217, 2.586, 6.301], [9.75, 4.507, 8.42], [6.563, 9.435, 18.547], [9.269, 3.171, 7.635], [0.504, 5.069, 7.552], [4.152, 6.164, 6.243], [0.719, 6.55, 5.39], [4.452, 9.401, 10.318], [3.755, 4.588, 6.473], [4.162, 5.907, 10.422], [2.544, 9.824, 8.548], [3.454, 4.271, 8.037], [0.352, 8.231, 12.39], [7.463, 6.754, 8.559], [5.117, 10.408, 12.57], [7.21, 1.346, 12.676], [3.888, 0.28, 6.553], [4.923, 3.544, 5.975], [3.319, 8.704, 9.429], [9.679, 10.195, 7.83], [4.357, 2.67, 17.969], [2.948, 2.494, 21.658], [0.222, 2.486, 21.852], [4.352, 7.735, 22.148], [2.98, 0.737, 23.609], [8.231, 0.738, 23.609], [8.294, 5.78, 19.363], [9.851, 9.614, 17.953], [0.216, 5.982, 21.857], [8.226, 4.236, 23.624], [4.059, 8.143, 17.359], [9.487, 4.264, 20.023], [7.169, 1.995, 17.98], [7.25, 9.503, 13.876], [9.598, 4.233, 22.148], [2.976, 4.234, 23.618], [0.541, 0.731, 23.668], [7.021, 6.101, 17.631], [2.939, 5.98, 21.661], [9.449, 5.54, 17.695], [8.189, 5.98, 21.663], [3.417, 5.915, 19.507], [8.198, 2.496, 21.662], [0.222, 9.48, 21.849], [5.879, 8.317, 15.62], [1.861, 4.396, 16.125], [1.689, 2.485, 23.24], [8.228, 7.733, 23.613], [1.412, 1.539, 19.388], [5.787, 7.74, 23.678], [6.261, 9.986, 16.527], [8.581, 2.03, 16.444], [3.158, 2.381, 14.563], [7.022, 4.152, 19.418], [4.352, 4.237, 22.148], [6.94, 2.488, 23.245], [5.468, 9.485, 21.856], [4.195, 0.82, 20.008], [9.589, 5.148, 14.946], [9.006, 10.201, 11.803], [9.073, 0.72, 20.045], [4.274, 4.196, 20.127], [1.593, 5.557, 13.837], [0.537, 7.734, 23.673], [3.031, 2.608, 19.539], [5.792, 0.737, 23.67], [9.604, 7.731, 22.145], [5.784, 4.236, 23.677], [4.225, 9.579, 19.065], [4.357, 0.738, 22.144], [2.976, 7.733, 23.615], [6.936, 5.986, 23.248], [5.473, 2.489, 21.855], [5.958, 3.927, 17.671], [5.465, 5.988, 21.862], [0.948, 5.422, 17.474], [2.946, 9.484, 21.66], [3.334, 4.512, 14.746], [8.422, 9.458, 19.372], [4.612, 5.54, 17.893], [1.688, 9.481, 23.24], [2.258, 9.614, 18.531], [8.198, 9.484, 21.661], [8.432, 2.585, 19.535], [0.534, 4.232, 23.674], [9.608, 0.733, 22.143], [6.938, 9.485, 23.242], [1.913, 6.892, 18.532], [9.0, 7.637, 19.9], [1.684, 5.98, 23.244], [4.279, 7.75, 20.009], [0.83, 0.607, 17.805], [8.543, 7.57, 15.466], [2.27, 1.583, 16.668], [2.212, 8.268, 17.19], [6.573, 6.023, 15.109], [8.105, 0.1, 16.213], [0.831, 7.243, 16.346], [9.994, 9.031, 15.548], [10.364, 1.079, 15.802], [3.894, 6.334, 15.385], [9.775, 2.293, 17.968], [1.48, 9.647, 16.129], [0.466, 3.112, 14.165], [7.61, 3.832, 16.288], [8.163, 5.698, 16.048], [6.97, 7.633, 13.981], [4.083, 1.873, 16.23], [5.734, 0.879, 14.988], [1.398, 1.726, 14.818], [3.942, 4.815, 12.838], [5.186, 6.76, 16.464], [4.561, 0.253, 17.218], [1.991, 4.397, 18.964], [1.746, 6.524, 11.739], [4.895, 3.615, 15.825]]}, "structure_after_r2SCAN": {"cell_angstrom": [10.5, 10.5, 29.0], "elements": "O Si O O Si O O O O O O O Si Si O O Si Si O O Si O O O O O O Si Si O Si Si O Si Si Si O Si O O O Si Si O O O O O Si Si O O Si Si O O O O O O Si O O O O Si O O O O Si O O O O Hf O O Hf O O O O O O O Hf O O O O O O Hf O O O O Hf O O O Hf Hf O O Hf Hf O O O O O O O O Hf O Hf O Hf Hf O Hf O Hf O Hf O Hf Hf O Hf O O Hf O Hf Hf O O Hf O Hf O O Ti O O O Ce O O O O O O Ti Ti Ti O Ti O Ti O O Ce O", "tags": "111010100010011100000100100111111011000101011111000100100001010010110010122222112211112221212122112212111122211111121222122221212111212122211211111111111111111111111111", "positions_angstrom": [[1.913, 5.099, 10.167], [1.667, 1.106, 11.635], [9.267, 2.371, 11.781], [10.174, 3.996, 5.322], [6.18, 0.456, 13.399], [6.128, 1.006, 5.8], [5.512, 1.371, 10.187], [4.032, 7.667, 8.423], [0.287, 7.834, 7.638], [8.171, 8.088, 7.988], [3.071, 1.046, 10.92], [9.475, 1.37, 5.713], [5.433, 10.312, 6.694], [3.373, 4.68, 9.6], [2.3, 8.018, 10.424], [9.859, 8.521, 9.977], [9.619, 8.668, 8.388], [2.504, 10.096, 6.956], [2.319, 4.42, 5.7], [2.261, 8.677, 6.154], [0.765, 8.012, 6.094], [7.046, 7.062, 10.092], [1.303, 0.606, 6.583], [10.314, 9.224, 5.483], [8.169, 6.961, 12.604], [5.412, 8.695, 6.377], [7.575, 3.194, 5.624], [0.219, 4.7, 13.9], [4.518, 0.403, 10.983], [4.198, 3.609, 10.556], [6.921, 6.599, 11.638], [8.3, 1.137, 11.452], [10.08, 3.999, 9.872], [4.936, 7.294, 7.119], [4.861, 4.846, 11.427], [10.358, 3.432, 11.314], [6.409, 2.52, 7.926], [6.594, 1.3, 8.988], [6.242, 6.45, 7.566], [1.261, 2.666, 11.456], [8.523, 5.543, 8.546], [10.253, 9.336, 11.331], [10.264, 0.127, 6.367], [7.969, 1.194, 9.841], [10.322, 4.736, 12.297], [1.602, 0.738, 13.223], [6.46, 5.005, 11.564], [5.789, 7.358, 12.556], [9.132, 2.937, 6.03], [0.816, 5.0, 5.954], [6.099, 10.469, 8.177], [0.743, 10.541, 10.871], [6.217, 2.586, 6.301], [9.75, 4.507, 8.42], [7.118, 9.56, 18.388], [9.269, 3.171, 7.635], [0.504, 5.069, 7.552], [4.152, 6.164, 6.243], [0.719, 6.55, 5.39], [4.492, 9.436, 10.31], [3.755, 4.588, 6.473], [4.263, 5.936, 10.299], [2.544, 9.824, 8.548], [3.454, 4.271, 8.037], [0.372, 8.331, 12.457], [7.463, 6.754, 8.559], [4.83, 10.729, 12.556], [7.103, 1.44, 12.503], [3.888, 0.28, 6.553], [4.923, 3.544, 5.975], [3.353, 8.725, 9.426], [9.679, 10.195, 7.83], [4.693, 2.68, 17.682], [3.461, 2.512, 21.389], [0.735, 2.503, 21.584], [4.865, 7.753, 21.88], [3.493, 0.755, 23.34], [8.745, 0.755, 23.341], [8.656, 5.83, 19.184], [10.102, 9.621, 17.542], [0.729, 6.0, 21.588], [8.739, 4.254, 23.355], [4.401, 8.217, 17.327], [9.936, 4.278, 19.731], [7.588, 1.984, 17.572], [7.0, 9.585, 13.525], [10.112, 4.25, 21.88], [3.489, 4.252, 23.35], [1.054, 0.748, 23.399], [7.39, 6.373, 17.578], [3.452, 5.998, 21.392], [9.73, 5.592, 17.482], [8.702, 5.998, 21.394], [3.852, 5.929, 19.284], [8.712, 2.514, 21.394], [0.735, 9.498, 21.581], [6.241, 8.573, 15.688], [2.115, 4.393, 16.082], [2.202, 2.503, 22.972], [8.742, 7.751, 23.345], [1.882, 1.525, 19.043], [6.3, 7.758, 23.409], [6.71, 10.306, 16.549], [9.045, 2.216, 15.994], [3.272, 2.636, 14.329], [7.468, 4.13, 19.092], [4.865, 4.254, 21.879], [7.454, 2.506, 22.976], [5.981, 9.503, 21.588], [4.645, 0.869, 19.778], [9.719, 5.513, 14.771], [8.949, 10.194, 11.82], [9.631, 0.75, 19.729], [4.783, 4.213, 19.837], [1.696, 5.384, 13.745], [1.05, 7.751, 23.404], [3.46, 2.61, 19.321], [6.305, 0.754, 23.402], [10.117, 7.749, 21.877], [6.298, 4.254, 23.408], [4.339, 9.599, 18.928], [4.871, 0.756, 21.876], [3.49, 7.751, 23.347], [7.449, 6.003, 22.98], [5.986, 2.507, 21.587], [6.277, 3.928, 17.437], [5.978, 6.006, 21.593], [1.227, 5.351, 17.483], [3.459, 9.502, 21.391], [3.566, 4.716, 14.715], [8.917, 9.458, 19.16], [5.013, 5.559, 17.634], [2.201, 9.498, 22.972], [2.45, 9.51, 18.288], [8.711, 9.501, 21.392], [8.896, 2.599, 19.193], [1.047, 4.25, 23.406], [10.122, 0.75, 21.874], [7.452, 9.503, 22.974], [2.302, 6.846, 18.326], [9.551, 7.642, 19.665], [2.198, 5.998, 22.976], [4.724, 7.753, 19.786], [1.153, 0.544, 17.544], [8.688, 7.818, 15.279], [2.568, 1.479, 16.314], [2.558, 8.136, 16.878], [6.679, 6.202, 15.068], [8.305, 0.464, 15.506], [1.085, 7.159, 16.196], [10.41, 8.928, 15.209], [10.739, 0.936, 15.593], [3.928, 6.618, 15.408], [10.197, 2.368, 17.615], [1.866, 9.51, 15.846], [0.204, 3.163, 14.424], [7.91, 4.023, 16.069], [8.371, 5.904, 15.985], [7.017, 7.81, 13.905], [4.371, 1.916, 15.949], [5.742, 1.022, 14.871], [1.611, 1.86, 14.661], [4.038, 5.106, 12.774], [5.436, 6.971, 16.36], [4.85, 0.277, 17.106], [2.397, 4.398, 18.887], [1.836, 6.533, 11.751], [5.141, 3.689, 15.572]]}, "run_times": ["melt and quench of 2 cells with the learned potential PET-MAD, 64 runs (168 atoms): 2,931 to 5,860 s each on 4 vCPUs (AMD EPYC).", "r²SCAN relaxation, 128 runs (168 atoms): 215 to 11,271 s each on 16 vCPUs (AMD EPYC, Intel Xeon).", "HSE06 single point, 4 runs (168 atoms): 455 to 694 s each on 16 vCPUs (AMD EPYC)."]}